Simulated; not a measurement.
{"formula": "Zn2TeS", "space_group": "Cm", "property": "surface energy and band edges", "of": {"face": "(2 0 -1)", "terminations": ["Te, with Zn at 0.32 Å beneath it as cut", "Zn, with S at 0.13 Å beneath it as cut"]}, "method": {"name": "r²SCAN on a slab", "program": "dft"}, "notes": ["The cut breaks 5.6 Zn–Te (2.63 to 2.64 Å) and 2.8 Zn–S (2.36 Å) bonds per nm², for the two new faces together.", "The slab's two sides differ, so its energy and stress are their means, and any pair of numbers is in the order of the terminations.", "The slab is bare and stoichiometric. A learned potential (PET-OMat) chose its cut.", "The values leave out spin–orbit coupling.", "The remaining notes are on the crystal's structure and ground state.", "The gap in r²SCAN is typically 20 to 30% too narrow, by our tests."], "caution": "Some of these results are doubtful; see the notes after them.", "values": {"mean_surface_energy_J_per_m2": null, "ionisation_energy_eV": null, "electron_affinity_eV": null}, "structure": {"cell": {"a": 13.464, "b": 4.078, "c": 7.037, "beta": 100.39}, "sites": [["Zn", "2a", 0, 0, 0], ["Zn", "2a", 0.2278, 0, 0.748], ["Zn", "2a", 0.4718, 0, 0.4433], ["Zn", "2a", 0.7437, 0, 0.2031], ["Te", "2a", 0.4256, 0, 0.7915], ["Te", "2a", 0.6692, 0, 0.5256], ["S", "2a", 0.1784, 0, 0.0482], ["S", "2a", 0.921, 0, 0.275]], "relaxed_in": "r²SCAN", "starting_structure": "a calculated one from the Alexandria database", "slab": {"atoms": 32, "thickness_A": 21.1, "surface_cell": {"a": 4.08, "b": 9.05, "gamma": 77.0}}}, "ground_state": {"method": "r²SCAN", "program": "dft", "energy_above_hull_meV_per_atom": 50, "magnetic_order": "none"}, "notes_on_the_results": {"notes": ["As cut, the slab seems to have an electric field inside, from a polar cut or from charge that passes between its sides, and it wasn't relaxed. Another termination of this face needn't have one. Such a field tilts a slab's levels, and makes its energy depend on its thickness. So its figures are unreliable, and none is given as a value."], "on_the_method": {"known_error": "None applies, since it gives no value."}}, "run_times": {"this_property": ["The learned potential PET-OMat, first guess at the structure, which DFT may not use (8 atoms): 9 s on 4 vCPUs (AMD EPYC).", "The learned potential PET-OMat, screening and relaxations of candidate slabs, 4 runs (at most 128 atoms): from 57 s (1 face) to 4.4 min (15 faces) on 16 vCPUs (AMD EPYC), summing to 8.4 min.", "r²SCAN relaxation in a fixed cell (40 atoms, 6 k-points, cell with vacuum, 4 steps): 3.2 min on 4 vCPUs (Intel Xeon Platinum 8259CL).", "r²SCAN relaxation in a fixed cell (48 atoms, 6 k-points, cell with vacuum, 5 steps): 46 s on 16 vCPUs (AMD EPYC).", "r²SCAN single point, 3 runs: from 7 s (8 atoms, 72 k-points) to 53 s (40 atoms, 6 k-points, cell with vacuum) on 4 vCPUs (Intel Xeon), summing to 91 s.", "r²SCAN single point (48 atoms, 6 k-points, cell with vacuum): 24 s on 16 vCPUs (AMD EPYC).", "r²SCAN relaxation in a fixed cell, 2 runs (6 k-points, cell with vacuum, 5 steps): 72 s (64 atoms) and 1.9 min (72 atoms) on 16 vCPUs (Intel Xeon).", "r²SCAN single point, 13 runs: from 19 s (64 atoms, 6 k-points, cell with vacuum) to 7.0 min (48 atoms, 56 k-points, cell with vacuum) on 16 vCPUs, summing to 22 min.", "r²SCAN single point, 4 runs: from 18 s (8 atoms, 75 k-points) to 45 s (48 atoms, 2 k-points, cell with vacuum) on 4 vCPUs (Intel Xeon), summing to 2.1 min.", "r²SCAN single point with band energies, 2 runs (6 k-points, bands at 17 k-points, cell with vacuum): 64 s (64 atoms) and 2.8 min (72 atoms) on 16 vCPUs.", "r²SCAN single point with band energies, 2 runs (8 atoms, bands at 1 k-point): 9 s (36 k-points) and 11 s (64 k-points) on 4 vCPUs (Intel Xeon).", "HSE06 single point with band energies (8 atoms, 64 k-points, bands at 1 k-point): 23 s on 16 vCPUs (Intel Xeon).", "HSE06 single point, 2 runs (2 k-points, cell with vacuum): 89 s (40 atoms) and 93 s (48 atoms) on 16 vCPUs (Intel Xeon).", "Together these used 12 vCPU-hours.", "These runs were for 6 cuts of its faces together."]}}